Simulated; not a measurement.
{"formula": "Ag2Cu(NO3)4", "space_group": "P-1", "property": "electric field gradients and quadrupole couplings", "method": {"name": "r²SCAN", "program": "dft", "known_error": "In our tests on 74 crystals, none a known magnet or with a U, 83 quadrupole couplings lay typically 10% from the measured ones, but small ones can be far off, and in four salts with nearly degenerate d orbitals Fe's Mössbauer splittings were mostly 1.6 to 3 times too large."}, "notes": ["The gradients are for atoms at rest. Vzz is the tensor's principal value of largest size. A coupling is the size of eQVzz/h, for the isotope's tabulated quadrupole moment Q (Stone, IAEA, INDC(NDS)-0833, 2021). A site's number counts its element's sites in the structure's order.", "The gradients are those of the magnetic state, whose order, uneven filling of the orbitals or slight distortion can give a site a gradient or an asymmetry that the structure's symmetry forbids. Where it makes a site's atoms differ, the largest is given. An NQR line leaves out the hyperfine field of that order, which would split it.", "The remaining notes are on the crystal's structure and ground state.", "r²SCAN can choose the wrong magnetic order, or give one to a crystal that really has none."], "caution": "Some of these results are doubtful; see the notes after them.", "structure": {"cell": {"a": 7.549, "b": 8.035, "c": 8.623, "alpha": 66.06, "beta": 87.53, "gamma": 86.49}, "sites": [["Ag", "2i", 0.0552, 0.7965, 0.5321], ["Ag", "2i", 0.4263, 0.291, -0.0137], ["Cu", "1a", 0, 0, 0], ["Cu", "1h", 0.5, 0.5, 0.5], ["N", "2i", 0.0915, 0.3436, 0.778], ["N", "2i", 0.2253, 0.8489, 0.8369], ["N", "2i", 0.2946, 0.4026, 0.2978], ["N", "2i", 0.3975, 0.8664, 0.3085], ["O", "2i", 0.0344, 0.6789, 0.2959], ["O", "2i", 0.0967, 0.9168, 0.7406], ["O", "2i", 0.1393, 0.215, 0.9223], ["O", "2i", 0.1787, 0.4814, 0.7257], ["O", "2i", 0.2183, 0.8588, 0.9814], ["O", "2i", 0.2297, 0.4057, 0.1686], ["O", "2i", 0.2382, 0.311, 0.4436], ["O", "2i", 0.2933, 1.0008, 0.2657], ["O", "2i", 0.3582, 0.728, 0.448], ["O", "2i", 0.3559, 0.7733, 0.7987], ["O", "2i", 0.4294, 0.5005, 0.2831], ["O", "2i", 0.466, 0.1431, 0.7715]], "relaxed_in": "r²SCAN", "starting_structure": "a calculated one from the Materials Project"}, "values": {"sites": {"Ag1": {"Vzz_1e21_V_per_m2": 5.29, "asymmetry": 0.58}, "Ag2": {"Vzz_1e21_V_per_m2": 5.8, "asymmetry": 0.49}, "Cu1": {"Vzz_1e21_V_per_m2": -8.73, "asymmetry": 0.13, "Vzz_axis": "at 87° to its shortest bond (to O)", "isotope": "63Cu", "quadrupole_coupling_size_MHz": 46.5, "highest_NQR_line_MHz": 23.3}, "Cu2": {"Vzz_1e21_V_per_m2": -7.99, "asymmetry": 0.09, "Vzz_axis": "at 85° to its shortest bond (to O)", "isotope": "63Cu", "quadrupole_coupling_size_MHz": 42.5, "highest_NQR_line_MHz": 21.3}, "N1": {"Vzz_1e21_V_per_m2": 1.19, "asymmetry": 0.62, "isotope": "14N", "quadrupole_coupling_size_MHz": 0.588, "highest_NQR_line_MHz": 0.533}, "N2": {"Vzz_1e21_V_per_m2": -0.93, "asymmetry": 0.89, "isotope": "14N", "quadrupole_coupling_size_MHz": 0.459, "highest_NQR_line_MHz": 0.446}, "N3": {"Vzz_1e21_V_per_m2": 1.17, "asymmetry": 0.75, "isotope": "14N", "quadrupole_coupling_size_MHz": 0.58, "highest_NQR_line_MHz": 0.544}, "N4": {"Vzz_1e21_V_per_m2": 1.19, "asymmetry": 0.44, "isotope": "14N", "quadrupole_coupling_size_MHz": 0.586, "highest_NQR_line_MHz": 0.504}, "O1": {"Vzz_1e21_V_per_m2": -21.0, "asymmetry": 0.98, "isotope": "17O", "quadrupole_coupling_size_MHz": 13.0, "highest_NQR_line_MHz": 3.45}, "O2": {"Vzz_1e21_V_per_m2": 21.6, "asymmetry": 0.7, "isotope": "17O", "quadrupole_coupling_size_MHz": 13.4, "highest_NQR_line_MHz": 3.72}, "O3": {"Vzz_1e21_V_per_m2": 21.5, "asymmetry": 0.1, "isotope": "17O", "quadrupole_coupling_size_MHz": 13.3, "highest_NQR_line_MHz": 3.98}, "O4": {"Vzz_1e21_V_per_m2": 20.6, "asymmetry": 0.89, "isotope": "17O", "quadrupole_coupling_size_MHz": 12.7, "highest_NQR_line_MHz": 3.43}, "O5": {"Vzz_1e21_V_per_m2": 21.4, "asymmetry": 0.26, "isotope": "17O", "quadrupole_coupling_size_MHz": 13.3, "highest_NQR_line_MHz": 3.93}, "O6": {"Vzz_1e21_V_per_m2": -20.6, "asymmetry": 0.99, "isotope": "17O", "quadrupole_coupling_size_MHz": 12.8, "highest_NQR_line_MHz": 3.38}, "O7": {"Vzz_1e21_V_per_m2": 20.9, "asymmetry": 0.75, "isotope": "17O", "quadrupole_coupling_size_MHz": 13.0, "highest_NQR_line_MHz": 3.57}, "O8": {"Vzz_1e21_V_per_m2": 20.3, "asymmetry": 0.89, "isotope": "17O", "quadrupole_coupling_size_MHz": 12.6, "highest_NQR_line_MHz": 3.39}, "O9": {"Vzz_1e21_V_per_m2": 21.6, "asymmetry": 0.13, "isotope": "17O", "quadrupole_coupling_size_MHz": 13.4, "highest_NQR_line_MHz": 4.0}, "O10": {"Vzz_1e21_V_per_m2": 20.3, "asymmetry": 0.83, "isotope": "17O", "quadrupole_coupling_size_MHz": 12.6, "highest_NQR_line_MHz": 3.42}, "O11": {"Vzz_1e21_V_per_m2": 21.8, "asymmetry": 0.13, "isotope": "17O", "quadrupole_coupling_size_MHz": 13.5, "highest_NQR_line_MHz": 4.03}, "O12": {"Vzz_1e21_V_per_m2": 20.9, "asymmetry": 1.0, "isotope": "17O", "quadrupole_coupling_size_MHz": 12.9, "highest_NQR_line_MHz": 3.42}}}, "ground_state": {"method": "r²SCAN", "program": "dft", "energy_above_hull_meV_per_atom": 0, "magnetic_order": "ferromagnetic", "kind_of_order_is_decided_in_this_method": false}, "notes_on_the_results": {"notes": ["By Löwdin's projections, Cu1's d orbitals hold 9.31 electrons, and dxy + dx²−y² − (dxz + dyz)/2 − dz² is −0.59, with z along the axis of Vzz; Cu2's d orbitals hold 9.31 electrons, and dxy + dx²−y² − (dxz + dyz)/2 − dz² is −0.58, with z along the axis of Vzz. These counts move charge from anions to cations, so they compare only between sites with like neighbours, and to about 0.03 electron. A positive imbalance makes Vzz more positive, but uneven p orbitals, which aren't counted, often outweigh it.", "Where the asymmetry is near 1, Vzz's sign and axis say little.", "The remaining notes are on the crystal's structure and ground state.", "The magnetic order is undecided, since the lowest states are too close to rank with confidence.", "The gap depends on the order: in r²SCAN and on the same k-points, another state, with opposed spins and no net moment, has a gap that is 0.10 eV wider.", "Without a U, the gap in r²SCAN of a compound with moments on an open d shell can be several times too narrow."]}, "run_times": {"this_property": ["r²SCAN single point with electric field gradients (38 atoms, 96 k-points, spin-polarised): 75 s on 16 vCPUs (AMD EPYC).", "r²SCAN single point (38 atoms, 96 k-points, spin-polarised): 1.7 min on 16 vCPUs (AMD EPYC).", "Together these used 47 vCPU-minutes."]}}